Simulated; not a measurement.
{"property": "binding of a point defect to a dislocation", "host": "GaP", "host_structure": "zinc-blende", "dislocation": "30° Shockley partial", "burgers_vector": "1/6⟨112⟩, 2.23 Å long", "line": "⟨110⟩", "glide_plane": "{111}", "core": "Ga core", "form": "glide set, with its core atoms paired along the line", "defect": "As in place of P", "series": ["Substitutes for P, and its vacancy, at the 30° Shockley partial (Ga core) in GaP, by defect", "As in place of P at the dislocations of GaP, by dislocation"], "definition": "The defect's energy in the perfect crystal less that at its best place found at the core, each over the same cell without it, so that a positive value means attraction. The defect is defined by the atoms added and removed, and may take any shape. The main value has the Fermi level at the middle of each method's own gap, and on each side the charge that HSE06 makes stable there, among those found. The cores' own bands keep their filling.", "cell": "A periodic cell of 576 atoms, 15.4 Å long along the line, has two straight dislocations of opposite sign, joined by a ribbon of intrinsic stacking fault. Each lies 19 Å from the nearest other, and the cell was strained to cancel its mean stress, except along the line. The two cores are chemically unlike, and can carry opposite charges, which shifts each one's electrostatic potential. One dislocation takes the defect.", "method": "Plane-wave PAW DFT in our DFT code, at 0 K, with no vibrations or spin–orbit coupling. Every run has a cutoff of 330 eV (the middle of its fade, and below the program's default for many elements) and Gaussian smearing of 0.01 eV. r²SCAN relaxed the structures, at its own lattice. The values in HSE06 and a dielectric-dependent r²SCAN hybrid (10.7% exact exchange, which is 1/ε∞ in r²SCAN) are single points on those. Each supercell's energy follows our DFT code's search for lower electronic states, magnetic ones included. The reference is a perfect supercell of 576 atoms with the same length along the line. Forces are under 0.02 eV/Å, at the k-point (¼, ¼, ¼). Charged cells have Kumagai and Oba's correction, with r²SCAN's static permittivity (a mean of 11.4), and the two cells are aligned by the potential at the atoms farthest from the cores. A charge counts only where our own test finds its carriers bound to the defect, and not spread through the cell or along a core. A carrier that only a hybrid's own relaxation would trap is missed.", "search": "At the core the learned potential PET-MAD made 68 relaxations, from unlike sites and from random leaps. At each charge of the main search another learned potential relaxed 48 starts. DFT relaxed 18 structures: the lowest of those and some sites picked for their strain or bonding, and at other charges its own lowest and some with a bond opened. The perfect crystal was searched likewise, with 3 in DFT.", "known_errors": "This kind of calculation missed its small check against measurements. In Si, r²SCAN binds neutral O 44% and neutral B 90% more strongly than measured, and neutral Au 53% more weakly, though measurements average over sites. A weaker check of sites, mostly against images of nitride alloys, passed with 9 of 10: in eight cases in GaN, AlN and diamond (four from one experiment) r²SCAN puts the solute on the observed side of the core, as its size alone would, and in GaN it picks the dislocation that gathers more Al, but not the one that gathers more Mg. Binding energies in other hosts, and the charge levels, are unchecked. In 15 repeats, a cell with 1.8 times the atoms changed r²SCAN's binding by 0.025 eV (3%) on average, and by up to 0.08 eV (20%) for a charged dopant in GaAs. In 5, a longer line changed it by 0.016 eV (1%) on average. In 29 random cases, two searches from different seeds, one twice as wide and neither with exchanges of atoms, gave main values within 0.05 eV in 25. For a vacancy and an interstitial in SiC they differed by 0.6 and 0.7 eV (19 and 66%). In 6 cases the energy at some charge differed by over 0.1 eV, so the other charges and the levels are less sure. On 67 bindings in 14 semiconductors, r²SCAN in VASP differed by 0.024 eV (2%) on average, and at most by 0.18 eV (43%), for Cu in InP. That leaves out five in which VASP ended in another spin state, and those in which it gave no value. In 58 tests of r²SCAN, PBEsol and RPBE on small cells, these settings gave forces within 0.5% of those at 600 eV with the default cores.", "charge": {"at_the_core": 0, "in_the_perfect_crystal": 0}, "binding_energy_eV": {"r²SCAN": 0.13, "HSE06": 0.13, "dielectric-dependent r²SCAN hybrid": 0.13}, "agreement": "All find attraction. They span 0.00 eV, or 0% of their mean size.", "by_charge": {"+2": {"r²SCAN at the core": "4 Ga at 2.40–2.52 Å, 0.0 μB, but not stable while the clean core is neutral, so the core itself may hold these carriers", "r²SCAN in the perfect crystal": "leaves holes in a band"}, "+1": {"r²SCAN at the core": "4 Ga at 2.40–2.52 Å, 1.0 μB, but not stable while the clean core is neutral, so the core itself may hold these carriers", "r²SCAN in the perfect crystal": "not calculated"}, "0": {"r²SCAN at the core": "4 Ga at 2.40–2.52 Å, 0.0 μB", "r²SCAN in the perfect crystal": "4 Ga at 2.42 Å, 0.0 μB", "binding_eV": {"r²SCAN": 0.13, "HSE06": 0.13}}, "−2": {"r²SCAN at the core": "changes the other dislocation's bonds, probably by passing carriers to it", "r²SCAN in the perfect crystal": "leaves electrons in a band"}}, "charge_levels": {"about": "Transitions between the charges that count, in eV above the perfect crystal's valence edge, so with no shallow, hydrogen-like ones. HSE06 has only the charges that r²SCAN makes stable, or nearly so, in or near its gap, at the core or in the crystal. The core's are given only within the window in which the clean core stays neutral, as judged by the clean array's bands and by opening a bond to trap two carriers.", "r²SCAN": {"crystal's_gap": 1.85, "in_the_perfect_crystal": "none found", "window": [0.42, 1.47], "at_the_core": "none found", "binding_eV_with_the_Fermi_level_at_the_window's_ends": [0.16, 0.13]}, "HSE06": {"crystal's_gap": 2.23, "in_the_perfect_crystal": "none found", "window": [0.71, 1.96], "at_the_core": "none found", "binding_eV_with_the_Fermi_level_at_the_window's_ends": [0.16, 0.13]}}, "by_place": {"about": "r²SCAN's binding at each unlike place that it relaxed, with the charge 0 there and in the perfect crystal.", "columns": ["x from the core's middle (Å)", "y", "the clean site's volume (% over the crystal's)", "nearest atoms", "binding (eV)"], "rows": [[-0.4, -3.3, 4.5, "4 Ga at 2.40–2.52 Å", 0.13], [-0.5, -3.3, 5.6, "4 Ga at 2.40–2.52 Å", 0.12], [2.0, -0.2, 8.5, "4 Ga at 2.43–2.47 Å", 0.08], [8.5, -9.8, 0.0, "4 Ga at 2.42–2.43 Å", 0.0, "between the dislocations"], [2.2, -0.3, 0.2, "4 Ga at 2.39–2.44 Å", -0.02], [-1.0, 6.2, -2.5, "4 Ga at 2.39–2.42 Å", -0.07]]}, "structures_in_r²SCAN": {"about": "Of the main states. Atoms are given in Å from the guest, with z along the line, and at the core y normal to {111}. The crystal's nearest neighbours are 2.36 Å apart. A Löwdin charge depends on its basis, and suits only a comparison of the two places.", "clean_core": {"period_ang": 7.71, "in_7.71_ang_of_line": {"rings_of_3_4_5_or_7_atoms": {"5": 3}, "atoms_without_their_four_usual_neighbours": {"Ga bonded to 1 Ga and 3 P": 2}}, "shortest_and_longest_bonds_ang": {"Ga–P": [2.32, 2.46], "Ga–Ga": [2.48, 2.48]}, "least_and_greatest_bond_angle_deg": [88, 128]}, "at_the_core": {"ang_from_the_core's_middle": 3.3, "side": "away from the extra half-plane (stretched)", "clean_site's_Voronoi_volume_percent_over_the_crystal's": 4.5, "clean_site's_neighbours": {"Ga": 4}, "electron's_potential_energy_at_the_clean_site_over_the_far_atoms'_eV": 0.0, "nearest_atoms": "4 Ga at 2.40–2.52 Å", "ang_off_its_site": 0.02, "host_atoms_that_moved_over_0.3_bonds": 0, "Lowdin_charge_e": -0.07, "moment_added_to_the_cell_muB": 0.0, "atoms": ["As 0.00 0.00 0.00", "Ga -1.24 0.78 1.91", "Ga -0.03 -2.45 0.11", "Ga 2.35 0.72 0.46", "Ga -1.28 0.75 -2.04", "P 3.41 -0.11 -1.49", "P -1.39 3.11 1.51", "P -0.02 -0.01 -3.85", "P 1.09 -3.25 -1.79", "P -0.02 -0.01 3.89", "P -3.47 -0.08 1.83", "P -2.29 -3.24 0.02", "P 1.09 -3.24 2.09", "P -3.49 -0.10 -2.03", "P 2.63 3.04 0.86", "Ga 0.56 4.05 0.50", "Ga 2.25 0.74 -3.39", "P 3.40 -0.11 2.41", "P -1.57 3.07 -2.35"]}, "in_the_perfect_crystal": {"nearest_atoms": "4 Ga at 2.42 Å", "ang_off_its_site": 0.0, "host_atoms_that_moved_over_0.3_bonds": 0, "Lowdin_charge_e": -0.06, "moment_added_to_the_cell_muB": 0.0, "relaxation_volume_from_the_cell's_pressure_ang3": 4.7, "atoms": ["As 0.00 0.00 0.00", "Ga -1.14 0.81 -1.98", "Ga -1.14 0.81 1.98", "Ga 0.00 -2.42 0.00", "Ga 2.29 0.81 0.00", "P 0.00 0.00 3.87", "P 0.00 0.00 -3.87", "P 1.12 -3.16 1.94", "P 3.36 0.00 1.94", "P 1.12 -3.16 -1.94", "P 2.24 3.16 0.00", "P -2.24 -3.16 0.00", "P -1.12 3.16 1.94", "P -1.12 3.16 -1.94", "P -3.36 0.00 -1.94", "P -3.36 0.00 1.94", "P 3.36 0.00 -1.94"]}}, "run_times": ["r²SCAN relaxation of the host alone in the dipole's cell, with a search for lower electronic states, in our DFT code (576 atoms): 46 s on one H200.", "a search of a defect's sites and shapes, with the learned potential PET-MAD, 2 runs (576 atoms): 169 to 235 s each on 16 vCPUs (AMD EPYC).", "r²SCAN relaxation of the defect in the dipole's cell, with a search for lower electronic states, in our DFT code, 18 runs (576 atoms): 44 to 299 s each on one H100.", "relaxations with a learned potential, and not DFT, 7 runs (576 atoms): 4 to 9 s each on one shared H100.", "r²SCAN relaxation of the host after the guest has left, in the dipole's cell, with a search for lower electronic states, in our DFT code (576 atoms): 56 s on one H100.", "HSE06 single point of the defect in the dipole's cell, with a search for lower electronic states, in our DFT code, 2 runs (576 atoms): 109 to 110 s each on one H100.", "HSE06 single point of the host alone in the dipole's cell, with a search for lower electronic states, in our DFT code (576 atoms): 86 s on one H100.", "r²SCAN relaxation of carriers that the clean core traps, in the dipole's cell, with a search for lower electronic states, in our DFT code, 2 runs (576 atoms): 43 to 76 s each on one H100.", "HSE06 single point of carriers that the clean core traps, in the dipole's cell, with a search for lower electronic states, in our DFT code (576 atoms): 87 s on one H100.", "dielectric-dependent r²SCAN hybrid single point of the defect in the dipole's cell, with a search for lower electronic states, in our DFT code (576 atoms): 139 s on one H100.", "dielectric-dependent r²SCAN hybrid single point of the host alone in the dipole's cell, with a search for lower electronic states, in our DFT code (576 atoms): 116 s on one H200.", "r²SCAN relaxation of the host alone in the perfect supercell, with a search for lower electronic states, in our DFT code (576 atoms): 35 s on one H200.", "r²SCAN relaxation of the defect in the perfect supercell, with a search for lower electronic states, in our DFT code (576 atoms): 50 s on one H100.", "r²SCAN relaxation of the defect in the perfect supercell, with a search for lower electronic states, in our DFT code, 2 runs (576 atoms): 55 to 65 s each on one H200.", "HSE06 single point of the defect in the perfect supercell, with a search for lower electronic states, in our DFT code (576 atoms): 106 s on one H200.", "HSE06 single point of the host alone in the perfect supercell, with a search for lower electronic states, in our DFT code (576 atoms): 79 s on one H200.", "dielectric-dependent r²SCAN hybrid single point of the defect in the perfect supercell, with a search for lower electronic states, in our DFT code (576 atoms): 137 s on one H100.", "dielectric-dependent r²SCAN hybrid single point of the host alone in the perfect supercell, with a search for lower electronic states, in our DFT code (576 atoms): 112 s on one H200."]}